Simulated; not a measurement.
{"material": "amorphous Ga₂O₃", "defect": "O vacancy", "method": "These results are calculated by density functional theory, in the hybrid HSE06 unless a key names another functional. The film is modelled by 6 periodic cells, with no surface, which were chosen from 8 for a low energy and a wide gap. First the learned potential PET-MAD-S 1.6 quenched them from the melt at about 50 K/ps, with springs to keep hot anions from pairing. r²SCAN then aged each by keeping whichever of over 100 local disturbances lowered it, and r²SCAN+rVV10 relaxed it to zero stress. Plain r²SCAN then relaxed its atoms once more. Each site is a random O atom of a cell. The film only relaxes about the defect, and isn't melted or annealed with it. The search can move the defect by a bond or more, and to another place at each charge. Our plane-wave PAW DFT code relaxed each charge at fixed volume and spin, first in r²SCAN (500 eV) from distorted starts and from the neighbouring charges' structures, and then in HSE06 (450 eV) from the best of those, at the k-point (¼, ¼, ¼), with Γ too for the band edges. Spin–orbit coupling and zero-point motion are left out. Charged cells have Kumagai and Oba's correction, and vertical levels that of Gake et al., both in our own code, with the film's dielectric constants from perturbation theory in r²SCAN, at Γ in one to three of its cells.", "known_error": "In our tests, mostly on vacancies, H and main-group guests in oxides and nitrides, a site's thermodynamic level in HSE06 moved by 0.05 eV in VASP at the same structures (root mean square), by 0.2 in a cell four times as large, and by 0.2 with 60% more starts, which moved a mean of six sites by 0.1. Most hardly moved, and a few by 1 eV or more. Those starts moved HSE06's vertical levels by 0.4 eV, and formation energies in both HSE06 and r²SCAN by 0.2, apart from two sites in Si₃N₄. Where we compared them, HSE06's gaps of such cells lay from about 1.5 eV under measured ones (SiO₂ and AlN) to about 1 over (Nb₂O₅), so whether a level near an edge is in a real film's gap isn't settled.", "check_against_measurements": "In HSE06, eleven vertical levels in amorphous oxides were 0.9 eV from measured absorption, photoemission and detrapping energies (root mean square), which misses our bar of 0.6, though an absorption also has the attraction that these leave out. The error in a change was 1.2 eV, against 2.1 for predicting none. HSE06's thermodynamic levels in two silicate glasses failed against redox potentials in melts: under 80% of pairs were in order, and changes were worse than predicting none. A melt compensates each charge and these cells don't, and the errors follow the defect's charge, by about 1 eV for each unit.", "definitions": "A level is the Fermi level at which two relaxed charges are equal in energy, whatever barrier lies between them. A vertical level keeps the atoms of its first charge, and has no attraction between electron and hole. Each method's edges are its own highest filled and lowest empty levels of the same cell with nothing added. They can be tail states, and they and the film's own traps can lie on the miscoordinated atoms that a fast quench leaves. U is the level at which a charge gains an electron less that at which it loses one. It is given only at sites where every carrier is on or beside the defect, so its mean needn't be the difference of the mean levels. A carrier counts as spread if under about half of it lies in a sphere of 15 atoms' volume. So small a cell can't hold a shallow, hydrogen-like state. A state with no unpaired electron is spin-restricted. Each method has its own state of each charge, which is the lowest that it found, except that one with a spread carrier has to be 0.7 eV lower to count, and one with a carrier trapped elsewhere 0.5 eV. Charges that weren't tried can be lower, as the film itself can trap further carriers. A bond is any contact within 0.45 Å of the covalent radii's sum that no third atom bridges at over 80°. Formation energies have the Fermi level at the method's own valence edge, and exchange atoms with O₂ molecules. They leave out what the glass itself gained, where undoing the defect shows a gain. That as first relaxed is of the vacancy where it was made, with no search. An atom's spin or share is that in its Voronoi cell.", "charges_tried": ["+2", "+1", "0", "−1", "−2"], "site": "2 of 6", "place_angstrom": [5.66, 5.04, 6.9], "bonds_of_the_O_that_was_there_in_r2scan": "Ga at 1.83, Ga at 1.91, Ga at 1.95 Å", "the_host_cells_atoms_by_number_of_bonds_in_r2scan": {"Ga": {"4": 19, "5": 19, "6": 4}, "O": {"2": 2, "3": 53, "4": 8}}, "structure_before_relaxing_made_from_the_r2scan_host": {"lattice_angstrom": [[10.772, 0.074, 0.26], [0.074, 10.744, 0.221], [0.26, 0.223, 10.659]], "positions_angstrom": {"Ga1": [8.66, 9.15, 8.93], "Ga2": [5.09, 0.14, 0.2], "Ga3": [2.61, 4.61, 4.23], "Ga4": [6.27, 3.37, 10.54], "Ga5": [1.39, 2.46, 10.1], "Ga6": [2.58, 6.67, 6.36], "Ga7": [7.23, 2.0, 4.93], "Ga8": [5.84, 1.56, 8.2], "Ga9": [10.03, 5.46, 1.34], "Ga10": [8.7, 2.37, 1.81], "Ga11": [0.92, 3.1, 2.36], "Ga12": [4.63, 1.23, 5.63], "Ga13": [4.9, 5.85, 9.79], "Ga14": [5.24, 5.26, 2.27], "Ga15": [0.95, 8.96, 5.02], "Ga16": [7.4, 4.46, 7.57], "Ga17": [3.65, 9.39, 5.98], "Ga18": [5.76, 6.94, 7.0], "Ga19": [5.61, 9.08, 8.8], "Ga20": [10.11, 10.98, 7.26], "Ga21": [9.74, 5.95, 9.29], "Ga22": [10.93, 10.79, 10.36], "Ga23": [0.41, 8.39, 1.91], "Ga24": [4.31, 2.28, 2.69], "Ga25": [1.49, 1.57, 4.85], "Ga26": [3.27, 7.55, 3.47], "Ga27": [2.95, 7.79, 0.25], "Ga28": [2.09, 5.26, 9.38], "Ga29": [6.81, 7.63, 3.38], "Ga30": [5.12, 10.07, 3.13], "Ga31": [4.14, 4.08, 7.22], "Ga32": [7.16, 9.95, 5.97], "Ga33": [2.99, 10.2, 9.19], "Ga34": [10.86, 6.23, 4.3], "Ga35": [8.72, 1.88, 9.46], "Ga36": [8.7, 7.21, 5.88], "Ga37": [10.79, 3.38, 7.6], "Ga38": [7.86, 4.56, 4.27], "Ga39": [0.92, 8.17, 8.23], "Ga40": [8.25, 9.91, 1.34], "Ga41": [9.87, 0.3, 3.76], "Ga42": [7.17, 7.0, 0.48], "O43": [4.91, 7.31, 8.68], "O44": [9.12, 5.75, 4.71], "O45": [6.49, 4.9, 9.56], "O46": [9.9, 7.72, 8.8], "O47": [0.0, 9.32, 3.41], "O48": [5.4, 2.18, 4.23], "O49": [10.19, 9.26, 0.9], "O50": [7.25, 8.33, 9.73], "O51": [1.88, 8.6, 6.65], "O52": [7.67, 6.41, 7.15], "O53": [7.63, 8.35, 4.84], "O54": [10.49, 6.78, 2.52], "O55": [9.76, 1.83, 7.86], "O56": [1.87, 6.68, 4.57], "O57": [4.22, 7.48, 5.95], "O58": [7.63, 2.39, 0.34], "O59": [6.4, 0.94, 6.41], "O60": [3.78, 5.7, 3.22], "O61": [2.92, 0.62, 5.48], "O62": [0.81, 2.96, 5.79], "O63": [2.79, 2.83, 3.59], "O64": [4.08, 10.0, 7.77], "O65": [4.41, 2.29, 7.21], "O66": [3.24, 6.23, 10.67], "O67": [2.99, 4.82, 6.01], "O68": [8.68, 9.83, 7.24], "O69": [0.93, 4.59, 3.46], "O70": [6.25, 10.74, 9.34], "O71": [5.49, 6.38, 0.83], "O72": [2.75, 9.14, 4.31], "O73": [7.65, 3.6, 5.84], "O74": [6.44, 10.37, 1.71], "O75": [6.34, 8.75, 7.12], "O76": [7.81, 8.09, 1.88], "O77": [0.24, 10.02, 8.37], "O78": [5.3, 10.18, 4.97], "O79": [8.8, 10.69, 10.13], "O80": [8.27, 0.46, 4.75], "O81": [1.9, 0.68, 9.81], "O82": [10.39, 1.86, 10.51], "O83": [0.31, 10.75, 5.48], "O84": [5.05, 8.21, 3.03], "O85": [5.1, 2.04, 10.06], "O86": [1.62, 6.39, 7.92], "O87": [9.98, 3.72, 1.88], "O88": [4.32, 9.54, 10.5], "O89": [10.46, 7.62, 5.7], "O90": [0.43, 1.56, 3.26], "O91": [6.69, 5.75, 3.37], "O92": [9.4, 4.57, 8.15], "O93": [3.77, 4.57, 8.93], "O94": [4.09, 0.6, 1.95], "O95": [7.28, 2.7, 8.48], "O96": [0.46, 5.71, 10.17], "O97": [2.0, 8.68, 9.66], "O98": [8.96, 0.56, 2.13], "O99": [8.76, 5.98, 10.94], "O100": [7.85, 2.97, 3.35], "O101": [5.19, 3.55, 1.62], "O102": [2.24, 8.05, 1.91], "O103": [1.3, 3.58, 8.66], "O104": [1.89, 3.05, 0.83]}}, "gap_in_hse06_ev": 3.72, "gap_in_r2scan_ev": 2.51, "levels": [{"charges": "+2/+1", "above_valence_edge_in_hse06_ev": 4.34, "below_conduction_edge_in_hse06_ev": -0.62, "notes_on_hse06": ["Here it lies above the conduction edge, so charge +1 is at best metastable."]}, {"charges": "+1/0", "above_valence_edge_in_hse06_ev": 2.82, "below_conduction_edge_in_hse06_ev": 0.9}, {"charges": "0/−1", "above_valence_edge_in_hse06_ev": null, "below_conduction_edge_in_hse06_ev": null, "notes_on_hse06": ["Here there is no value, as a carrier is spread over the cell at charge −1."]}, {"charges": "−1/−2", "above_valence_edge_in_hse06_ev": null, "below_conduction_edge_in_hse06_ev": null, "notes_on_hse06": ["Here there is no value, as a carrier is spread over the cell at charge −1 and −2."]}, {"charges": "+2/0", "above_valence_edge_in_hse06_ev": 3.58, "below_conduction_edge_in_hse06_ev": 0.14, "above_valence_edge_in_r2scan_ev": 2.66}], "vertical_levels": [{"from_charge": "+1", "to_charge": "+2", "above_valence_edge_in_hse06_ev": 1.59, "below_conduction_edge_in_hse06_ev": 2.13}, {"from_charge": "+1", "to_charge": "0", "above_valence_edge_in_hse06_ev": 3.87, "below_conduction_edge_in_hse06_ev": -0.16, "notes_on_hse06": ["Here it lies within the conduction band."]}, {"from_charge": "0", "to_charge": "+1", "above_valence_edge_in_hse06_ev": 1.45, "below_conduction_edge_in_hse06_ev": 2.27}], "u_by_charge_in_hse06_ev": {"+1": -1.52}, "neutral_formation_energy_as_first_relaxed_in_hse06_ev": 3.83, "neutral_formation_energy_as_first_relaxed_in_r2scan_ev": 3.99, "states_in_hse06": [{"charge": "+2", "unpaired_electrons": 0, "lowest_of_the_charges_tried_at_fermi_levels": "below 3.58 eV", "formation_energy_in_hse06_ev": -3.33, "formation_energy_in_r2scan_ev": -1.32, "correction_included_in_hse06_ev": 0.46, "unpaired_electrons_tried_in_either_method": [0], "starts": {"HSE06": 2, "r²SCAN": 6}, "largest_force_ev_per_angstrom": 0.006, "relaxed_positions_of_atoms_that_moved_over_0.15_angstrom": {"Ga13": [4.94, 5.83, 9.64], "Ga16": [7.53, 4.34, 7.66], "Ga18": [5.76, 7.2, 6.91], "Ga31": [3.06, 3.56, 7.34], "Ga38": [7.71, 4.61, 4.32], "O45": [6.47, 4.8, 9.3], "O52": [7.33, 6.19, 6.89], "O62": [1.36, 2.85, 6.17], "O67": [3.19, 4.84, 6.0], "O69": [0.89, 4.49, 3.66], "O71": [5.59, 6.23, 0.69], "O73": [7.3, 3.68, 5.89], "O75": [6.44, 8.86, 7.2], "O93": [3.73, 4.64, 8.74], "O103": [1.48, 3.5, 8.63]}}, {"charge": "+1", "unpaired_electrons": 1, "carriers": "on or beside the defect", "formation_energy_in_hse06_ev": 1.01, "correction_included_in_hse06_ev": 0.1, "atoms_with_most_spin": [{"atom": "Ga31", "spin": 0.39, "from_where_the_vacancy_was_made_angstrom": 1.6, "bonds": "O at 1.82, O at 1.82, O at 1.83 Å"}], "other_minima": [{"uncorrected_energy_over_this_in_hse06_ev": -0.69, "unpaired_electrons": 1, "carriers": "some spread over the cell"}], "unpaired_electrons_tried_in_either_method": [1], "starts": {"HSE06": 4, "r²SCAN": 21}, "largest_force_ev_per_angstrom": 0.028, "relaxed_positions_of_atoms_that_moved_over_0.15_angstrom": {"Ga16": [7.53, 4.35, 7.67], "Ga18": [5.72, 7.1, 6.93], "Ga31": [4.32, 4.13, 7.17], "O45": [6.5, 4.82, 9.37], "O52": [7.37, 6.19, 6.9], "O67": [3.15, 4.85, 5.96], "O71": [5.59, 6.27, 0.74], "O73": [7.33, 3.65, 5.88], "O77": [0.1, 9.93, 8.42]}}, {"charge": "0", "unpaired_electrons": 0, "carriers": "on or beside the defect", "lowest_of_the_charges_tried_at_fermi_levels": "above 3.58 eV", "formation_energy_in_hse06_ev": 3.83, "formation_energy_in_r2scan_ev": 3.99, "shortest_new_or_shortened_unbridged_contacts_between_the_films_cations": ["Ga18–Ga31 at 2.66 Å"], "unpaired_electrons_tried_in_either_method": [0, 2], "starts": {"HSE06": 2, "r²SCAN": 30}, "largest_force_ev_per_angstrom": 0.015, "relaxed_positions_of_atoms_that_moved_over_0.15_angstrom": {"Ga16": [7.56, 4.39, 7.68], "Ga18": [5.63, 6.84, 6.96], "Ga31": [4.52, 4.43, 7.1], "O45": [6.52, 4.84, 9.42], "O52": [7.51, 6.22, 7.01], "O65": [4.59, 2.54, 7.14], "O73": [7.4, 3.64, 5.88], "O77": [0.03, 9.92, 8.41]}}, {"charge": "−1", "unpaired_electrons": 1, "carriers": "some spread over the cell", "shortest_new_or_shortened_unbridged_contacts_between_the_films_cations": ["Ga18–Ga31 at 2.63 Å"], "atoms_with_most_spin": [{"atom": "Ga29", "spin": 0.03, "from_where_the_vacancy_was_made_angstrom": 4.5, "bonds": "O at 1.82, O at 1.87, O at 1.88, O at 1.90 Å"}], "unpaired_electrons_tried_in_either_method": [1], "starts": {"HSE06": 3, "r²SCAN": 20}, "largest_force_ev_per_angstrom": 0.013, "relaxed_positions_of_atoms_that_moved_over_0.15_angstrom": {"Ga16": [7.57, 4.39, 7.68], "Ga18": [5.62, 6.83, 6.96], "Ga31": [4.52, 4.44, 7.09], "O45": [6.51, 4.84, 9.41], "O52": [7.51, 6.22, 7.02], "O65": [4.59, 2.56, 7.14], "O73": [7.39, 3.64, 5.89], "O77": [0.05, 9.93, 8.41]}}, {"charge": "−2", "unpaired_electrons": 0, "carriers": "some spread over the cell", "shortest_new_or_shortened_unbridged_contacts_between_the_films_cations": ["Ga18–Ga31 at 2.61 Å"], "unpaired_electrons_tried_in_either_method": [0], "starts": {"HSE06": 1, "r²SCAN": 19}, "largest_force_ev_per_angstrom": 0.02, "relaxed_positions_of_atoms_that_moved_over_0.15_angstrom": {"Ga16": [7.58, 4.4, 7.68], "Ga18": [5.62, 6.81, 6.96], "Ga31": [4.52, 4.45, 7.08], "O45": [6.51, 4.84, 9.41], "O52": [7.52, 6.23, 7.04], "O65": [4.6, 2.56, 7.13], "O73": [7.39, 3.65, 5.9], "O77": [0.07, 9.95, 8.4]}}]}